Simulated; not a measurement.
{"formula": "NbWMo", "space_group": "P3m1", "property": "optical response and colour of a metal", "method": {"name": "r²SCAN", "program": "dft", "known_error": "In our tests on 21 metals, its reflectance near 633 nm missed the measured one by 4 percentage points in the median, but by 19 to 28 in copper, TiN and AuAl₂, and in an earlier test by 38 in VN."}, "notes": ["The spectrum is that of independent particles, without local fields or spin–orbit coupling. The free electrons' damping isn't calculated, but taken as 0.1 eV. The transitions between bands are smeared by 0.1 eV, and their lifetimes, which would smooth peaks and dips, are left out.", "A reflectance is a flat surface's at normal incidence, and the colour is that of its mirror reflection in daylight. They and ε are means over polarisations. The film is free-standing and has that mean ε, and the sunlight is AM1.5G. The sphere is far smaller than the wavelength, and a value for a range is a mean over photon energy. The dip is the lowest clear local minimum from 390 to 750 nm, and its place is only rough.", "The lowest plasmon is taken as the first energy at which ε₁ rises through zero with an ε₂ under 2, or under 5 if that zero is sharp. The strongest peak of energy loss can lie far higher. Over 8 eV ε₁ often grazes zero, so the plasmon can be many eV wide, and another zero could have counted. Its energy hasn't been tested against measurement."], "caution": "The crystal's structure or ground state is in some doubt; see the notes after the results.", "structure": {"cell": {"a": 4.522, "c": 2.776}, "sites": [["Nb", "1a", 0, 0, 0], ["W", "1b", "1/3", "2/3", 0.3474], ["Mo", "1c", "2/3", "1/3", 0.6707]], "relaxed_in": "r²SCAN", "starting_structure": "a calculated one from the Alexandria database"}, "values": {"unscreened_plasma_energy_of_free_electrons_eV": 7.61, "least_unscreened_plasma_energy_over_polarisations_eV": 7.55, "polarisation_of_plasmon_and_onset": "none, as they are those of the mean ε", "lowest_plasmon_eV": 10.78, "interband_onset_eV": null, "reflectance_percent": {"450 nm": 60, "550 nm": 57, "633 nm": 60, "650 nm": 60}, "permittivity_at_633_nm": {"ε1": -3.0, "ε2": 25}, "dip_in_reflectance": {"wavelength_nm": 500, "reflectance_percent": 55}, "interband_ε2": {"0.5 eV": 37, "0.75 eV": 35, "1 eV": 35, "1.25 eV": 36, "1.5 eV": 30, "2 eV": 24, "3 eV": 21, "5 eV": 25}, "plasmonic_quality_−ε1/ε2_at_633_nm": 0.12, "colour_CIELAB": {"L*": 80, "a*": 3, "b*": -2, "C*": 4}, "sunlight_absorbed_by_an_opaque_piece_percent": 34, "daylight_through_a_10_nm_film_percent": 17, "width_of_hyperbolic_range_eV": 0.0, "absorption_of_a_small_sphere_in_water_um2_per_um3": {"400 to 700 nm": 10, "700 to 1350 nm": 3.9}, "mean_interband_ε2_from_800_to_2500_nm": 34}, "ground_state": {"method": "r²SCAN", "program": "dft", "energy_above_hull_meV_per_atom": 35, "magnetic_order": "none"}, "notes_on_the_results": {"notes": ["The free electrons' plasma energy is 7.61 eV (7.5 across c and 7.7 along c). The mean ε₁ first rises through zero at 2.30 eV, but with an ε₂ of 24 that is too damped to count as a plasmon. The lowest zero that is sharp, or has little loss, is the plasmon at 10.78 eV.", "Up to 8 eV, the mean ε₂ of the transitions between bands has a local peak of 25 at 5.0 eV. It is already over 1 at 0.3 eV, the lowest energy that is looked at, so no onset is given. A clear window, in which it stays under 1 just above the plasmon, is looked for only where the plasmon lies under 5 eV.", "The absorption of a small sphere of it in water has no strong, clear peak between 0.5 and 5 eV, but rises to 22 μm² per μm³ by 5 eV. The sphere's plasmon needs ε₁ near −3.5 and a small ε₂.", "From 3.51 eV to 3.75 eV, ε₁ is negative for one polarisation and positive for another, and that is the widest of several such stretches. But to count as hyperbolic it has to be larger in size than ε₂ in both, and no such range is 0.05 eV wide. Within that stretch it comes nearest at 3.58 eV, where ε is 0.82 + 16i across c and −0.82 + 17i along c.", "The remaining notes are on the crystal's structure and ground state.", "Another structure of this formula, one from Alexandria in space group I4mm, lies 20 meV per atom below the crystal."]}, "run_times": {"this_property": ["r²SCAN single point with independent-particle optics (3 atoms, 1,600 k-points, 53 bands, k·p interpolation between the k-points): 2.0 min on 4 vCPUs (Intel Xeon)."]}}